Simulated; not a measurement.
{"formula": "RbAuI3", "space_group": "C2/m", "property": "Mössbauer parameters", "of": {"nucleus": "197Au"}, "method": {"name": "r²SCAN+rVV10", "program": "dft", "known_error": "Those of linear gold(I) were 11 to 38% too small, and those of square-planar gold(III) up to 1.9 mm/s off, most of all where the measured one is near zero."}, "notes": ["Spin–orbit coupling is left out, which can move the gradients at and beside Au and I. In our tests it moved some heavy elements' by next to nothing, and Bi's in Bi₂Se₃ by over half."], "caution": "The crystal's structure or ground state is in some doubt; see the notes after the results.", "values": {"sites": {"Au1": {"isomer_shift_mm_per_s": null, "quadrupole_splitting_mm_per_s": -3.57, "Vzz_1e21_V_per_m2": -33.6, "asymmetry": 0.1, "Vzz_axis": "towards a neighbouring I"}, "Au2": {"isomer_shift_mm_per_s": null, "quadrupole_splitting_mm_per_s": 0.98, "Vzz_1e21_V_per_m2": 9.19, "asymmetry": 0.07, "Vzz_axis": "at 88° to its shortest bond (to I)"}}}, "structure": {"cell": {"a": 13.411, "b": 7.923, "c": 8.559, "beta": 119.11}, "sites": [["Rb", "4i", 0.2265, 0, 0.7223], ["Au", "2a", 0, 0, 0], ["Au", "2d", 0, 0.5, 0.5], ["I", "4i", 0.2221, 0, 0.1485], ["I", "8j", 0.0355, 0.2625, 0.3094]], "relaxed_in": "r²SCAN+rVV10", "starting_structure": "a measured one from the Crystallography Open Database"}, "ground_state": {"method": "r²SCAN+rVV10", "program": "dft", "energy_above_hull_meV_per_atom": 0, "magnetic_order": "none"}, "notes_on_the_results": {"notes": ["The parameters are for atoms at rest. Velocities are for the γ ray of 77.3 keV. The splitting has the sign of eQVzz, for the ground level's tabulated quadrupole moment Q of +547 mb (Stone, IAEA, INDC(NDS)-0833, 2021). A site's number counts its element's sites in the structure's order.", "At Au1 the isomer shift comes out as +0.52 mm/s.", "At Au2 the isomer shift comes out as +0.59 mm/s.", "By Löwdin's projections in the DFT code, Au1's d orbitals hold 9.71 electrons, and dxy + dx²−y² − (dxz + dyz)/2 − dz² is +0.16, with z along the axis of Vzz; Au2's d orbitals hold 9.56 electrons, and dxy + dx²−y² − (dxz + dyz)/2 − dz² is −0.33, with z along the axis of Vzz. These counts move charge from anions to cations, so they compare only between sites with like neighbours, and to about 0.03 electron. A positive imbalance makes Vzz more positive, but uneven p orbitals, which aren't counted, often outweigh it.", "The isomer shift is against a source in Pt, from the density at the nucleus by a straight line that is fitted to the measured shifts of 12 sites. It misses those by nearly a fifth of their range, so the shift isn't given as a value.", "The remaining notes are on the crystal's structure and ground state.", "In our tests on compounds of Rh, Ir, Pd, Pt or Au with oxygen or a halogen, so narrow a gap in r²SCAN+rVV10 was typically 45 to 65% narrower than HSE06's, which may itself be too wide."]}, "run_times": {"this_property": ["r²SCAN+rVV10 single point with electric field gradients (10 atoms, 100 k-points): 28 s on 4 vCPUs (Intel Xeon).", "r²SCAN+rVV10 single point (10 atoms, 100 k-points): 15 s on 16 vCPUs (AMD EPYC).", "Together these used 5.9 vCPU-minutes."]}}